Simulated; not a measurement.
{"formula": "RbAlCrF6", "space_group": "Imma", "property": "refractive index and optical absorption", "method": {"name": "r²SCAN+U by independent particles, moved to HSE06's gap, without excitons, local fields, phonons or spin–orbit coupling", "program": "dft", "known_error": "We have no test on magnets, and in our tests on 54 other crystals with direct gaps over 1.2 eV, it missed the refractive index measured below the gap by 3% on average."}, "notes": ["The onsets share the error of HSE06's gap. In our tests on 44 magnetic insulators of 3d metals, HSE06 missed the measured gap, mostly an edge of absorption, by 0.7 eV on average, and was usually too wide.", "The remaining notes are on the crystal's structure and ground state.", "In our tests on five chlorides and bromides, the gap in r²SCAN with a U was up to 1.5 eV too narrow. We have tested no fluoride, whose gap may be several eV too narrow.", "r²SCAN+U can choose the wrong magnetic order, or give one to a crystal that really has none."], "caution": "Some of these results are doubtful; see the notes after them.", "structure": {"cell": {"a": 7.098, "b": 7.209, "c": 10.043}, "sites": [["Rb", "4e", 0, 0.25, 0.6488], ["Al", "4a", 0, 0, 0], ["Cr", "4c", 0.25, 0.25, 0.25], ["F", "4e", 0, 0.25, 0.3357], ["F", "4e", 0, 0.25, 0.9869], ["F", "16j", 0.1785, 0.0103, 0.1264]], "relaxed_in": "r²SCAN+U (U = 1 eV on Cr)", "starting_structure": "a calculated one from the Alexandria database"}, "values": {"refractive_index_at_long_wavelengths": 1.42, "electronic_permittivity": 2.01, "refractive_index_at_589_nm": 1.43, "refractive_index_at_589_nm_by_polarisation": {"along a": 1.44, "along b": 1.42, "along c": 1.42}, "birefringence_at_long_wavelengths": 0.019, "birefringence_at_589_nm": 0.021, "abbe_number": 88, "onset_of_direct_absorption_at_1_per_μm_eV": 5.32, "onset_above_band_gap_eV": 1.64, "onset_of_direct_absorption_at_10_per_μm_eV": 9.92, "direct_absorption_at_589_nm_per_μm": 0, "efficiency_of_an_ideal_solar_cell_0.5_μm_thick_by_direct_absorption_percent": 0.1}, "ground_state": {"method": "r²SCAN+U", "program": "dft", "energy_above_hull_meV_per_atom": 10, "magnetic_order": "ferromagnetic", "kind_of_order_is_decided_in_this_method": false}, "notes_on_the_results": {"notes": ["Every transition is moved up by 1.89 eV, which makes the least direct gap 3.67 eV, as in HSE06. That is also its band gap.", "The transition across r²SCAN+U's least direct gap, at Γ, is forbidden or nearly so: its Kane energy 2|p|²/m is under 0.01 eV. No transition at that point up to 3.0 eV higher has a mean Kane energy of 1 eV.", "Direct absorption that is under 1 per μm, but can still matter in a thick piece, begins at the least direct gap of 3.67 eV.", "Some polarisation reaches 1 per μm at 4.84 eV, and each has done so by 6.89 eV. But they don't all reach it at once until 8.25 eV. By axis, it is first reached at 4.84 eV along a, 6.70 eV along b and 6.89 eV along c.", "Up to 11 eV, the mean ε₂, smoothed by 0.1 eV, has a peak of 0.27 at 5.5 eV.", "The shift exceeds the gap that it corrects, so the strength of the absorption near the edge is uncertain. Where that absorption is strong, the index is uncertain too, even at long wavelengths. In a magnet one shift for all transitions is crude, and those within an ion's own shell, which colour many such crystals, are missing.", "The remaining notes are on the crystal's structure and ground state.", "The lowest calculated mixture of competing phases rests on the fitted energy of Cr, with which that metal's compounds are usually off by 0.1 eV for each of its atoms, and seldom by over 0.3. Alloys and other metal-rich compounds of Cr are left out in r²SCAN+U, and one of them might lower the mixture.", "The magnetic order is undecided, since the lowest states are too close to rank with confidence.", "The gap depends on the order: in r²SCAN+U and on the same k-points, another state, with opposed spins and no net moment, has a gap that is 0.05 eV wider."]}, "run_times": {"this_property": ["HSE06 single point with band energies (18 atoms, 3×3×3 k-mesh, bands at 5 k-points, spin-polarised): 38 s on 16 vCPUs (Intel Xeon).", "r²SCAN+U single point with independent-particle optics (18 atoms, 256 k-points, 128-point k-mesh for the optics, 137 bands, k·p interpolation between the k-points, spin-polarised): 77 s on 16 vCPUs (Intel Xeon).", "r²SCAN+U single point with independent-particle optics (18 atoms, 256 k-points, 1 k-point for the optics, 37 empty bands, spin-polarised): 54 s on 16 vCPUs (Intel Xeon).", "Together these used 45 vCPU-minutes."]}}